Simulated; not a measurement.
{"formula": "Zr2CrPt", "space_group": "P4/mmm", "property": "Bader charges", "method": {"name": "r²SCAN, with Bader's analysis of the density", "program": "our DFT code", "known_error": "In our tests on over 100 crystals, our DFT code's and VASP's mean charges of an element differed by 0.01 e in the median, and by about 0.3 e at most, in perchlorates, where our DFT code's match a calculation with all the electrons."}, "notes": ["A Bader charge is not an oxidation state: in a salt it's usually smaller, and in an alloy it also counts how the atoms share the space.", "Our own script averages the atoms' charges, and gives any maximum of the density on a bond between two like atoms of a non-metal or metalloid to those atoms.", "Electrons between the atoms, as in an electride, count as an atom's unless the density has a maximum there.", "The values leave out spin–orbit coupling.", "The remaining notes are on the crystal's structure and ground state.", "r²SCAN puts the magnetic metals Cr, Fe and Co too low in energy beside many of their compounds, so one that has been made can seem unstable, most of all where that element is among its competing phases.", "r²SCAN can give a metal moments that are too large, or that the real one lacks, and can choose the wrong order."], "caution": "The crystal's structure or ground state is in some doubt; see the notes after the results.", "values": {"mean_charges_e": {"Zr": 1.29, "Cr": -0.78, "Pt": -1.79}, "mean_basin_volumes_Å3": {"Zr": 14.6, "Cr": 17.9, "Pt": 24.1}}, "structure": {"cell": {"a": 3.316, "c": 6.481}, "sites": [["Zr", "2g", 0, 0, 0.2425], ["Cr", "1c", 0.5, 0.5, 0], ["Pt", "1d", 0.5, 0.5, 0.5]], "relaxed_in": "r²SCAN", "starting_structure": "a guess, made by putting other elements into a known structure and scaling its cell"}, "ground_state": {"method": "r²SCAN", "program": "our DFT code", "energy_above_hull_meV_per_atom": 172, "magnetic_order": "ferromagnetic", "kind_of_order_is_decided_in_this_method": false}, "notes_on_the_results": {"notes": ["The remaining notes are on the crystal's structure and ground state.", "The magnetic order is undecided, since the lowest states are too close to rank with confidence."]}, "run_times": {"this_property": ["Our DFT code, r²SCAN single point with Bader charges (4 atoms, 3,136 k-points, spin-polarised): 92 s on 4 vCPUs (Intel Xeon)."]}}